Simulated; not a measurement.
{"formula": "NiMn5O4(BO3)2", "space_group": "Pmc2_1", "property": "effective masses", "method": {"name": "r²SCAN+U without spin–orbit coupling or phonons, as the bare bands' conductivity masses, averaged over each edge's carriers at 300 K", "program": "The DFT code and BoltzTraP2 26.3.1"}, "notes": ["A carrier's mass is the harmonic mean over directions.", "The distance to the next band is the least at one k-point, among the states within 0.1 eV of the edge.", "The moments are held in their order, which a real crystal may have lost at 300 K. Another order, even of nearly the same energy, can halve or double a heavy mass.", "Values are capped at 50 mₑ. A heavier mass is only rough, and the interpolation's noise can make it far too light.", "These masses can depend strongly on the U, and with the same U two codes differed by a quarter in one of our tests. Real carriers in such a crystal may hop as small polarons, which are left out.", "Coordinates of k are in the reciprocal axes of the conventional cell.", "The remaining notes are on the crystal's structure and ground state.", "In our tests on oxides, the gap in r²SCAN with a U missed measured ones by 0.5 eV on average, and was about as often too wide as too narrow.", "r²SCAN+U can choose the wrong magnetic order, or give one to a crystal that really has none."], "caution": "Some of these results are doubtful; see the notes after them.", "structure": {"cell": {"a": 3.023, "b": 9.395, "c": 12.841}, "sites": [["Ni", "2a", 0, 0.2521, 0], ["Mn", "2a", 0, 0.2424, 0.4466], ["Mn", "2a", 0, 0.2526, 0.7217], ["Mn", "2b", 0.5, 0.0038, 0.6044], ["Mn", "2b", 0.5, 0.2539, 0.2214], ["Mn", "2b", 0.5, 0.4894, 0.8434], ["B", "2b", 0.5, 0.0307, 0.8606], ["B", "2b", 0.5, 0.4781, 0.5824], ["O", "2a", 0, 0.1305, 0.5824], ["O", "2a", 0, 0.1329, 0.1393], ["O", "2a", 0, 0.3623, 0.8674], ["O", "2a", 0, 0.3732, 0.3038], ["O", "2b", 0.5, 0.1007, 0.767], ["O", "2b", 0.5, 0.1068, 0.9536], ["O", "2b", 0.5, 0.1173, 0.3621], ["O", "2b", 0.5, 0.3735, 0.0773], ["O", "2b", 0.5, 0.4005, 0.4912], ["O", "2b", 0.5, 0.4085, 0.6766]], "relaxed_in": "r²SCAN+U (U = 2.4 eV on Ni and 1.7 eV on Mn)", "starting_structure": "a calculated one from the Materials Project"}, "values": {"electron_mass_mₑ": 3.6, "electron_masses_by_direction_mₑ": {"along b": 1.4, "along a": 9.0, "along c": "over 50"}, "electron_density_of_states_mass_mₑ": 5.3, "effective_density_of_conduction_states_at_300_K_per_cm3": 3.1e+20, "conduction_bottom_at": "zone-boundary point k = (0.5, 0.5, 0.5)", "distance_to_the_next_conduction_band_of_its_spin_eV": 0.08, "hole_mass_mₑ": 5.1, "hole_masses_by_direction_mₑ": {"along b": 2.2, "along a": 8.9, "along c": 33}, "hole_density_of_states_mass_mₑ": 4.9, "effective_density_of_valence_states_at_300_K_per_cm3": 2.8e+20, "valence_top_at": "zone-boundary point k = (0, 0.5, 0)", "distance_to_the_next_valence_band_of_its_spin_eV": 0.23}, "ground_state": {"method": "r²SCAN+U", "program": "dft", "energy_above_hull_meV_per_atom": 12, "magnetic_order": "antiferromagnetic", "kind_of_order_is_decided_in_this_method": false}, "notes_on_the_results": {"notes": ["Electrons, whose edge lies at the zone-boundary point k = (0.5, 0.5, 0.5): 1.38 mₑ along b, 9.03 along a and 20000 along c, with a harmonic mean of 3.58. Their density-of-states mass, with all bands and valleys, is 5.34 mₑ. At the edge's own wavevector, the next band of its spin lies 0.69 eV higher. Among the states within 0.1 eV of the edge, that vertical distance falls to about 0.08 eV.", "HSE06 puts the conduction bottom near k = (0.33, 0.5, 0), so the electrons' masses may differ from these.", "The gap of these bands, 0.30 eV, is well under HSE06's, 1.50, but HSE06 can overstate the gaps of such compounds, so either may be the nearer.", "The real crystal may be a metal, without these band edges.", "The remaining notes are on the crystal's structure and ground state.", "Another structure of this formula, one from the Materials Project in space group Pmc2_1, which starts out like the crystal and relaxes to a lower minimum, lies 9 meV per atom below the crystal.", "The magnetic order is undecided, since the lowest states are too close to rank with confidence.", "The gap depends on the order: in r²SCAN+U and on the same k-points, another state, with a net moment of 21.0 μB per formula unit, has a gap that is 0.16 eV narrower."], "on_the_method": {"known_error": "We have no test on magnets or on bands as narrow as its electrons' and holes', whose masses depend strongly on the functional and the U, and whose real carriers often hop as small polarons."}}, "run_times": {"this_property": ["r²SCAN+U single point with band energies, 6 runs (36 atoms, 108 k-points, spin-polarised): from 45 s (bands at 1 k-point) to 5.6 min (bands at 320 k-points) on 16 vCPUs (AMD EPYC), summing to 21 min.", "BoltzTraP2, band interpolation and Boltzmann transport (36 atoms, 10 bands, 554 irreducible k-points): 8 s on 4 vCPUs (AMD EPYC).", "Together these used 5.6 vCPU-hours."]}}